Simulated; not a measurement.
{"formula": "KReO4", "space_group": "I4_1/a", "property": "refractive index and optical absorption", "method": {"name": "r²SCAN by independent particles, moved to HSE06's gap, without excitons, local fields, phonons or spin–orbit coupling", "program": "dft", "known_error": "In our tests on 54 crystals with direct gaps over 1.2 eV, it missed the refractive index measured below the gap by 3% on average, while Abbe numbers were about a quarter too high, and absorption near the edge was often only half the measured."}, "notes": ["If p, d or f levels of Re form a band edge, spin–orbit coupling mixes them, which can brighten a weak or forbidden transition, though not one that parity forbids.", "The onsets share the error of HSE06's gap. In our tests on 35 oxides of early transition metals to which it gave over 4 eV, HSE06's gap was always wider than the measured one, mostly an edge of absorption, by 1.0 eV on average.", "The remaining notes are on the crystal's structure and ground state.", "The gap in r²SCAN is typically 20 to 30% too narrow, by our tests."], "values": {"refractive_index_at_long_wavelengths": 1.83, "electronic_permittivity": 3.35, "refractive_index_at_589_nm": 1.87, "birefringence_at_long_wavelengths": 0.004, "birefringence_at_589_nm": 0.004, "abbe_number": 31, "onset_of_direct_absorption_at_1_per_μm_eV": 5.84, "onset_above_band_gap_eV": 0.16, "onset_of_direct_absorption_at_10_per_μm_eV": 5.91, "direct_absorption_at_589_nm_per_μm": 0, "efficiency_of_an_ideal_solar_cell_0.5_μm_thick_by_direct_absorption_percent": 0.0}, "measured": ["Measured: refractive index 1.643 (tetragonal, at 589 nm)."], "structure": {"origin_choice": 2, "cell": {"a": 5.697, "c": 12.506}, "sites": [["K", "4a", 0, 0.25, 0.125], ["Re", "4b", 0, 0.25, 0.625], ["O", "16f", 0.1243, 0.0334, 0.7038]], "relaxed_in": "r²SCAN", "starting_structure": "a measured one from the Crystallography Open Database"}, "ground_state": {"method": "r²SCAN", "program": "dft", "energy_above_hull_meV_per_atom": 0, "magnetic_order": "none"}, "notes_on_the_results": {"notes": ["Every transition is moved up by 1.08 eV, which makes the least direct gap 5.67 eV, as in HSE06. That is also its band gap.", "The transition across r²SCAN's least direct gap, at Γ, is forbidden or nearly so: its Kane energy 2|p|²/m is under 0.01 eV. The first transition at that point whose mean Kane energy is 1 eV or more lies 0.34 eV higher.", "The polarisations' onsets lie close together: their spread, from where one reaches 1 per μm to where all do, is 0.03 eV.", "Up to 13 eV, the mean ε₂, smoothed, has peaks of 10 at 6.3 eV, 4.1 at 9.3 eV, 6.6 at 10.3 eV and 3.6 at 11.9 eV.", "The remaining notes are on the crystal's structure and ground state.", "The crystal's relaxation began in space group I4_1 with 12 atoms in the primitive cell, and ended within 0.03 Å of the higher symmetry of space group I4_1/a.", "An estimate puts this formula's other structure higher. It rests on a stored DFT result in the DFT code's r²SCAN+rVV10, shifted by a fit to the scale of the DFT code's r²SCAN. Only the shift depends on a structure that a learned potential relaxed."]}, "run_times": {"this_property": ["HSE06 single point with band energies (12 atoms, 32 k-points, bands at 2 k-points): 14 s on 16 vCPUs (AMD EPYC).", "r²SCAN single point with independent-particle optics, 2 runs (12 atoms, 75 k-points): 10 s (1 k-point for the optics, 36 empty bands) and 1.8 min (52 empty bands) on 4 vCPUs (AMD EPYC).", "Together these used 12 vCPU-minutes."]}}